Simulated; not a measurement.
{"formula": "Ca2IrPdP2", "space_group": "Pmc2_1", "property": "band gap", "method": {"name": "HSE06, without phonons or spin–orbit coupling", "program": "dft", "known_error": "In our tests HSE06 closed several narrow gaps, of up to 0.3 eV, and an optical one of 0.75 eV. A zero can also be false where the real crystal has a lower symmetry."}, "structure": {"cell": {"a": 4.338, "b": 8.278, "c": 6.55}, "sites": [["Ca", "2a", 0, 0.0907, 0], ["Ca", "2a", 0, 0.3665, 0.4551], ["Ir", "2b", 0.5, 0.1563, 0.6857], ["Pd", "2b", 0.5, 0.333, 0.0871], ["P", "2b", 0.5, 0.1097, 0.3305], ["P", "2b", 0.5, 0.4198, 0.7554]], "relaxed_in": "r²SCAN", "starting_structure": "a calculated one, made by putting other elements into a structure from the Materials Project or the Crystallography Open Database and relaxing it with the learned potential PET-OMat"}, "values": {"band_gap_eV": 0.0, "band_gap_with_spin_orbit_eV": null}, "ground_state": {"method": "r²SCAN", "program": "dft", "energy_above_hull_meV_per_atom": 58, "band_gap_eV": 0.0, "band_gap_with_spin_orbit_eV": 0.0, "magnetic_order": "none"}, "notes_on_the_results": {"notes": ["HSE06 with spin–orbit coupling wasn't run, since so plain a metal would have no gap with it either."]}, "run_times": {"this_property": ["HSE06 single point with band energies (12 atoms, 72 k-points, bands at 9 k-points): 34 s on 16 vCPUs (AMD EPYC)."]}}